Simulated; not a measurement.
{"formula": "AgAu3Zn4", "space_group": "R-3m", "property": "orbital make-up of the electronic states", "method": {"name": "r²SCAN, with Löwdin's projections of the states", "program": "our DFT code", "known_error": "In our tests on 61 crystals, our DFT code and VASP agreed within 0.05 eV on a centre and 1 point on a share nine times in ten, but another choice of orbitals often changes a share by 10 to 60% of itself, and typically moves a centre by 0.1 eV, or by 0.3 for an early metal's d and 0.7 for a metal's p."}, "notes": ["Our DFT code projects the states on free atoms' orbitals, made orthogonal by Löwdin's method, and our own script averages over energy, so counts and shares are approximate.", "A shell's centre is the mean energy of the middle 80% of its filled states, over all its element's atoms, and its marks are the means around their 10% and 90% points. Its count includes its share of the bonds, so a formally empty shell has one too.", "In our tests against measurement (in arXiv:1505.05245 and arXiv:2007.11150), r²SCAN put the d states of Zn and Cd 1.6 to 3.2 eV too high.", "Energies are from the Fermi level, and states are counted down to −12 eV, or −17 for Zn 3d. A shell may have gaps between its marks, so its centre is a mean and needn't be a level. Weight in a distant band can pull a mark far out, and the centre too.", "Densities of states are of both spins, and are converged to about 5%, except beside narrow peaks and in dips. Those at the Fermi level are averaged over about 0.1 eV, so beside a steep edge they take in its tail.", "These states are calculated without spin–orbit coupling, which would split Au 5d."], "caution": "Some of these results are doubtful; see the notes after them.", "values": {"filled_shells": {"Ag 4d": {"electrons_per_atom": 9.9, "centre_eV": -5.39, "lower_mark_eV": -7.0, "upper_mark_eV": -4.2}, "Au 5d": {"electrons_per_atom": 9.8, "centre_eV": -5.18, "lower_mark_eV": -7.2, "upper_mark_eV": -3.9}, "Zn 3d": {"electrons_per_atom": 10.0, "centre_eV": -7.93, "lower_mark_eV": -8.3, "upper_mark_eV": -6.9}}, "states_at_the_fermi_level_per_eV_per_atom": 0.24, "mean_states_per_eV_per_atom_in_ranges_from_the_fermi_level": {"−1.5 to 0 eV": 0.25, "−0.3 to 0 eV": 0.23, "0 to 0.3 eV": 0.23, "0 to 1.5 eV": 0.21}, "shares_at_the_fermi_level_percent": {"Au 5d": 9, "Ag 4d": 2, "Zn 3d": 1, "the rest": 89}, "states_at_the_fermi_level_per_eV_per_atom_of_its_element": {"Ag 4d": 0.032, "Au 5d": 0.055, "Zn 3d": 0.005}}, "structure": {"cell": {"a": 4.448, "c": 21.845}, "sites": [["Ag", "3a", 0, 0, 0], ["Au", "3b", 0, 0, 0.5], ["Au", "6c", 0, 0, 0.2543], ["Zn", "6c", 0, 0, 0.1273], ["Zn", "6c", 0, 0, 0.3773]], "relaxed_in": "r²SCAN", "starting_structure": "a calculated one from the Alexandria database"}, "ground_state": {"method": "r²SCAN", "program": "our DFT code", "energy_above_hull_meV_per_atom": 4, "magnetic_order": "none"}, "notes_on_the_results": {"notes": ["Within 1.5 eV of the Fermi level the density of states, per eV and atom and averaged over about 0.1 eV, is highest (0.28) at the lower end of that range. Within 1.5 eV of the Fermi level it is lowest (0.18) at the upper end of that range.", "The rest of the states lies in shells that aren't named, such as most elements' outer s, or in no orbital, as between the atoms. At the Fermi level it is so large that the named shells are a poor description. Most metals' empty p shells aren't projected on, so their neighbours' counts and shares take in part of that weight."]}, "run_times": {"this_property": ["Our DFT code, r²SCAN single point with density of states (8 atoms, 9×9×9 k-mesh, 17×17×17 k-mesh for the density of states): 22 s on 16 vCPUs (AMD EPYC)."]}}